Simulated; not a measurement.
{"formula": "GaWMoO6", "space_group": "Pc", "property": "lattice thermal conductivity", "of": {"temperature_K": 300}, "method": {"name": "the phonons' Boltzmann equation with three-phonon, four-phonon and isotope scattering but none by spins, and wave-like tunnelling between branches, on forces from r²SCAN+U", "program": "The DFT code, phono3py 4.13 and FourPhonon 1.3, with our own scripts for the force constants", "known_error": "Our test against measurement left out runs that failed such a check."}, "notes": ["W and Mo are ordered here on sites with like surroundings, over which a real sample may mix them at random. The conductivity is the ordered model's. Scattering by disorder is left out, so the disordered alloy's may be several times lower, above all where it mixes unlike masses.", "The forces are those of the antiferromagnetic state that was calculated, at 0 K. Heat that the spins carry is left out, and so is their scattering of phonons. That scattering would lower the lattice's part, above all where the spins are disordered. In our test at 300 K, MnF₂, MnO and MnTe, and NiO and Fe₂O₃ with a U, came out at 0.7 to 1.4 times their measured conductivities, but Cr₂O₃ at 3.4 times.", "Wavevectors q are in the reciprocal axes of the conventional cell.", "The values leave out spin–orbit coupling.", "The remaining notes are on the crystal's structure and ground state.", "The gap in r²SCAN+U may be too narrow, but a U on Mo or W can also open a gap in a crystal that is really a metal.", "The magnetic orders were compared without spin–orbit coupling, which is strong on W, and can change which is lowest.", "r²SCAN+U can choose the wrong magnetic order, or give one to a crystal that really has none.", "With a U, an order of the d orbitals can distort a crystal far more than it really does."], "caution": "Some of these results are doubtful; see the notes after them.", "values": {"conductivity_W_per_m_K": null}, "structure": {"cell": {"a": 4.598, "b": 4.6, "c": 10.345, "beta": 115.74}, "sites": [["Ga", "2a", 0, 0.2484, 0], ["W", "2a", 0.3285, 0.2532, 0.3336], ["Mo", "2a", 0.665, 0.247, 0.6641], ["O", "2a", 0.0444, 0.0411, 0.838], ["O", "2a", 0.2966, 0.4573, 0.4951], ["O", "2a", 0.3586, 0.0571, 0.1658], ["O", "2a", 0.6353, 0.4482, 0.8342], ["O", "2a", 0.7005, 0.0561, 0.4988], ["O", "2a", 0.9744, 0.4424, 0.1663]], "relaxed_in": "r²SCAN+U (U = 3 eV on W and 2.7 eV on Mo)", "starting_structure": "a calculated one from the Alexandria database"}, "ground_state": {"method": "r²SCAN+U", "program": "dft", "energy_above_hull_meV_per_atom": 33, "magnetic_order": "antiferromagnetic"}, "notes_on_the_results": {"notes": ["Those differ slightly, which adds to the error of any difference between the runs, and can by itself fail a check.", "The conductivity isn't settled, since the fitted force constants miss the cubic forces by 32.5%, where the limit is 25%. That is a failure of the fit, which in a magnet or a metal can come of the electrons changing their state as the atoms move.", "The solution itself came to 11.7 W/(m K), as a mean over directions. That and the figures below may be far off, and count as no values. The force constants were fitted to the forces in 68 randomly displaced supercells, with Born charges found by perturbation theory with PBEsol+U, on the crystal as relaxed in that, with a U of 4.38 eV on Mo and 6.2 eV on W.", "By direction, the solution came to 11.6 W/(m K) along a, 11.8 along b and 12.1 along c, and its principal values are 11.1, 11.8 and 12.2. The lowest lies 17° from the normal to b and c.", "The heat capacity is 2.82 MJ/(m³ K). In displacements as large as classical thermal motion's, the cubic forces are 15% of the harmonic ones. The strongest bonds set that figure, which says little of a loosely held atom. Over all the modes, most of which carry little heat, the phonons' widths are on average 1.6% of their frequencies. Four-phonon collisions make 3% of the scattering of those that carry the heat.", "Half of the heat is carried by phonons below 75 cm⁻¹, and nine tenths below 203, in a spectrum that reaches 816. Half is carried by free paths of over 58 nm, in modes that hold 0.87% of the heat capacity. Half is carried by phonons that are faster than 3.3 km/s, and half by those that live longer than 14 ps. These medians follow whichever modes still carry the heat, so more scattering can raise them.", "By frequency, in steps of 50 cm⁻¹ from zero, the shares of the heat are 23, 48, 15, 4, 4 and 2%, with 4% above 300. By branch, counted from the lowest at each wavevector, the first 6 carry 33, 19, 21, 4, 6 and 2%, and the other 48 together 15%.", "These are the 8 modes with the largest shares of the heat on this mesh of 405 wavevectors, each with its number of equivalent wavevectors, its frequency, speed and lifetime, and their joint share: branch 3 at q = (0, 0, 1/5), ×2, 52 cm⁻¹, 7.2 km/s, 38 ps, 2.9%; branch 3 at q = (1/9, 0, −1/5), ×2, 59 cm⁻¹, 6.7 km/s, 35 ps, 2.8%; branch 3 at q = (0, 1/9, 0), ×2, 51 cm⁻¹, 6.1 km/s, 41 ps, 2.7%; branch 3 at q = (0, 1/9, 1/5), ×4, 75 cm⁻¹, 6.7 km/s, 19 ps, 2.4%; branch 1 at q = (0, 0, 1/5), ×2, 28 cm⁻¹, 3.8 km/s, 100 ps, 2.2%; branch 2 at q = (0, 0, 1/5), ×2, 29 cm⁻¹, 3.9 km/s, 100 ps, 2.2%; branch 3 at q = (1/9, 0, 0), ×2, 59 cm⁻¹, 6.5 km/s, 30 ps, 2.2%; branch 1 at q = (1/9, 1/9, 0), ×4, 32 cm⁻¹, 2.7 km/s, 90 ps, 1.9%. The modes nearest Γ also stand for the longer waves that the mesh misses, so their shares, and those of the lowest frequencies, depend on the mesh.", "It would be 3% higher without four-phonon scattering, 1% higher with one isotope of each element, and the same by relaxation times. Tunnelling between modes gives 4% of it, or 0.52 W/(m K), which is left out of the shares of the heat above. Our own correction for the longest sound waves, which phono3py's mesh samples poorly, gives 14% of the conductivity. In grains of 100 nm, whose walls scatter every phonon, it is 7.14 W/(m K), or 61% as much. That includes 0.53 W/(m K) of tunnelling, which was calculated again with the walls' scattering added to the modes' widths. Of the heat in those grains, tunnelling aside, half is carried below 94 cm⁻¹ and nine tenths below 245, and the lowest three branches carry 59%. With tunnelling, the conductivity within such a grain is 7.29 W/(m K) along a, 7.38 along b and 7.01 along c. Tunnelling isn't calculated again for the mean values without four-phonon scattering and with one isotope of each element, but is held at 0.52 W/(m K).", "By the fitted force constants, the lowest optical mode at Γ is 103 cm⁻¹, moving the atoms mostly along a, with 74% of its kinetic energy on W and 12% on Mo; and the lowest mode of the waves that double the cell, at q = (0, 0, 1/2), is 64 cm⁻¹, with 49% of its kinetic energy on W, 21% on Mo, 16% on O and 14% on Ga. A mode can be low because its atoms are heavy, so these shares needn't show which atom is held most loosely.", "A separate calculation of its harmonic spectrum, by frozen waves, found no imaginary mode at its own wavevectors.", "The remaining notes are on the crystal's structure and ground state.", "The crystal's relaxation began in space group P4_2nm with 18 atoms in the primitive cell, and didn't keep that symmetry.", "A U works against bonds between atoms of Mo or W, and favours moments in their place. In this crystal, atoms of Mo or W have moments, and their polyhedra share edges or faces. Not all such neighbours really bond. But if these do, their moments, their couplings and the gap may be false, and a form with shorter bonds may be more stable. An oxide may also seem much more stable than it is: of 36 with such moments, the U lowered the energy above the hull in 28, and by over 100 meV per atom in 11."]}, "run_times": {"this_property": ["Drawing of randomly displaced supercells: 6 s on 4 vCPUs (AMD EPYC).", "r²SCAN+U single point, 70 runs (spin-polarised): from 74 s (144 atoms, 4 k-points) to 11 min (180 atoms, 12 k-points) on 16 vCPUs (AMD EPYC), summing to 3.2 h.", "r²SCAN+U single point, with its SCF unconverged, 4 runs (spin-polarised): from 22 min (108 atoms, 8 k-points) to 84 min (180 atoms, 4 k-points) on 16 vCPUs (AMD EPYC), summing to 3.0 h.", "r²SCAN+U single point, 2 runs (spin-polarised): 34 min (108 atoms, 8 k-points) and 2.1 h (144 atoms, 4 k-points) on 32 vCPUs (AMD EPYC).", "r²SCAN+U single point (180 atoms, 4 k-points, spin-polarised): 70 min on 16 vCPUs (AMD EPYC).", "r²SCAN+U single point, out of memory (180 atoms, 4 k-points, spin-polarised): 16 s on 32 vCPUs (AMD EPYC).", "PBEsol+U single point, 3 runs (spin-polarised): from 25 s (36 atoms, 32 k-points) to 34 s (18 atoms, 196 k-points) on 16 vCPUs (AMD EPYC), summing to 86 s.", "PBEsol+U search for the lowest filling of the orbitals (36 atoms, 12 k-points, spin-polarised, light settings): 2.5 min on 4 vCPUs (AMD EPYC).", "PBEsol+U relaxation, 2 runs (36 atoms, spin-polarised): 77 s (96 k-points, 2 steps) and 80 s (32 k-points, 9 steps) on 16 vCPUs (AMD EPYC).", "PBEsol+U single point with band energies, 2 runs (18 atoms, 196 k-points, spin-polarised): 35 s (bands at 51 k-points) and 53 s (bands at 179 k-points) on 16 vCPUs (AMD EPYC).", "PBEsol+U DFPT permittivity and Born charges with their ground state (18 atoms, 72 k-points, further k-points of its own for the field's response, spin-polarised): 3.0 min on 16 vCPUs (AMD EPYC).", "phono3py and FourPhonon, phonon Boltzmann transport with three-phonon scattering and randomly sampled four-phonon processes, after a fit of force constants to given forces (18 atoms, 405 three-phonon q-points): 13 min on 16 vCPUs (AMD EPYC).", "Together these used 210 vCPU-hours."]}}